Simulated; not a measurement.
{"formula": "RbHgCl3", "space_group": "C2/m", "property": "spin–orbit splittings at the band edges", "method": {"name": "r²SCAN with spin–orbit coupling", "program": "dft", "known_error": "In our tests on 11 semiconductors with no atom heavier than tellurium, r²SCAN's split-off energies were typically 5% under the measured ones (in Carrier and Wei, arXiv:cond-mat/0403409), while its gaps are usually too narrow, and its spin splittings have had only one test against measurement (Sakano et al., arXiv:1205.3005)."}, "notes": ["The bands, and so the gap, were made self-consistent with spin–orbit coupling, with no atom moved.", "The crystal has an inversion, which with time reversal keeps every level twofold, so no band's spins are split.", "The remaining notes are on the crystal's structure and ground state.", "The gap of a halide in r²SCAN+rVV10 is typically 25 to 35% too narrow, by our tests."], "caution": "The crystal's structure or ground state is in some doubt; see the notes after the results.", "values": {"r²SCAN_gap_without_the_coupling_eV": 3.18, "r²SCAN_gap_with_the_coupling_eV": 3.16, "valence_top_at": "Γ", "conduction_bottom_at": "Γ", "valence_spin_splitting_meV": 0, "valence_spin_splitting_coefficient_α_eV_Å": 0, "conduction_spin_splitting_meV": 0, "conduction_spin_splitting_coefficient_α_eV_Å": 0}, "structure": {"cell": {"a": 13.441, "b": 9.966, "c": 4.541, "beta": 92.19}, "sites": [["Rb", "4i", 0.2244, 0, 0.2305], ["Hg", "4g", 0, 0.3032, 0], ["Cl", "4i", 0.3965, 0, 0.7455], ["Cl", "8j", 0.1322, 0.2061, 0.7184]], "relaxed_in": "r²SCAN+rVV10", "starting_structure": "a calculated one from the Alexandria database"}, "ground_state": {"method": "r²SCAN+rVV10", "program": "dft", "energy_above_hull_meV_per_atom": 43, "magnetic_order": "none"}, "notes_on_the_results": {"notes": ["Without the coupling, neither edge is a threefold level that lies clear of the other bands, so no split-off energy is given.", "The remaining notes are on the crystal's structure and ground state.", "The crystal lies 43 meV per atom above another structure of this formula, one built by analogy with a form of RbCdCl₃, in space group Pnma."]}, "run_times": {"this_property": ["r²SCAN single point, 2 runs (10 atoms): 18 s (32 k-points) and 35 s (120 k-points) on 4 vCPUs (Intel Xeon).", "r²SCAN single point with band energies (10 atoms, 32 k-points, bands at 78 k-points): 10 s on 16 vCPUs (Intel Xeon).", "r²SCAN single point with band energies (10 atoms, 32 k-points, bands at 5 k-points): 13 s on 4 vCPUs (Intel Xeon).", "r²SCAN+SOC single point with band energies (10 atoms, 32 k-points, with a search for the band edges over many further k-points): 21 s on 16 vCPUs (Intel Xeon).", "Together these used 13 vCPU-minutes."]}}